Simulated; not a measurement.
{"formula": "Al2CrS4", "space_group": "I-4", "property": "magnetic ground state among collinear orders", "method": {"name": "r²SCAN", "program": "dft", "known_error": "On insulators without a U in our tests, it told rightly whether a magnet has a net moment or is an antiferromagnet in 124 of 135, missed measured ordered moments by 0.4 μB on average, and gave an order to 9 of 22 that really have none. Its competing phases and elements may have used one too. Put on one zero, their energies agreed within 0.13 meV per atom in nine of ten, but about one magnetic run in fifty ended in another state."}, "notes": ["The moments are spins alone, and a site's is that within a sphere whose radius is about 0.4 of its atom's shortest bond."], "caution": "Some of these results are doubtful; see the notes after them.", "structure": {"cell": {"a": 5.701, "c": 9.43}, "sites": [["Al", "2a", 0, 0, 0], ["Al", "2c", 0, 0.5, 0.25], ["Cr", "2b", 0, 0, 0.5], ["S", "8g", 0.2265, 0.2494, 0.1253]], "relaxed_in": "r²SCAN", "starting_structure": "a calculated one from the Alexandria database"}, "values": {"magnetic_order": "antiferromagnetic", "kind_of_order_is_decided_in_this_method": true, "net_moment_μB_per_formula_unit": 0.0, "site_moments_μB": {"Cr": [3.36, -3.36]}, "list_of_orders": [{"order": "the ground state's order (spins opposed in half of the Cr–Cr pairs at 5.70 Å and half at 6.20 Å)", "energy_meV_per_magnetic_atom": -1.8}, {"order": "spins opposed in all of the Cr–Cr pairs at 5.70 Å and half at 6.20 Å", "energy_meV_per_magnetic_atom": -0.7}, {"order": "parallel spins", "energy_meV_per_magnetic_atom": 0}, {"order": "spins opposed in none of the Cr–Cr pairs at 5.70 Å and all at 6.20 Å", "energy_meV_per_magnetic_atom": 2.3}]}, "ground_state": {"method": "r²SCAN", "program": "dft", "energy_above_hull_meV_per_atom": 64}, "notes_on_the_results": {"notes": ["By their coarse meshes of k-points, the list's energies can be several meV off.", "Another structure of this formula, one from the Materials Project in space group Imma, lies 31 meV per atom below the crystal.", "Spins are opposed in half of the Cr–Cr pairs at 5.70 Å and in half at 6.20 Å. The spins form alternating (101) layers, 4.9 Å apart.", "This is the lowest state found from four collinear starts. The list's distances and energies, per Cr, are from rougher runs with fewer k-points, on the structure relaxed from parallel spins. With the full k-points, and relaxed only where that promised a gain, this state lies 1.7 meV per Cr below parallel spins. Relaxing this order promised next to no gain, so its structure is the one to which the parallel start relaxed.", "Without a U, the gap in r²SCAN of a compound with moments on an open d shell can be several times too narrow."]}}